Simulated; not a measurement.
{"formula": "SrLa3Rh", "space_group": "P6_3/mmc", "property": "electric field gradients and quadrupole couplings", "method": {"name": "r²SCAN", "program": "dft", "known_error": "In our tests on 74 crystals, none a known magnet or with a U, 83 quadrupole couplings lay typically 10% from the measured ones, but small ones can be far off, and in four salts with nearly degenerate d orbitals Fe's Mössbauer splittings were mostly 1.6 to 3 times too large."}, "notes": ["The gradients are for atoms at rest. Vzz is the tensor's principal value of largest size. A coupling is the size of eQVzz/h, for the isotope's tabulated quadrupole moment Q (Stone, IAEA, INDC(NDS)-0833, 2021).", "The gradients are those of the magnetic state, whose order, uneven filling of the orbitals or slight distortion can give a site a gradient or an asymmetry that the structure's symmetry forbids. Where it makes a site's atoms differ, the largest is given. An NQR line leaves out the hyperfine field of that order, which would split it."], "caution": "Some of these results are doubtful; see the notes after them.", "structure": {"cell": {"a": 8.172, "c": 6.597}, "sites": [["Sr", "2c", "1/3", "2/3", 0.25], ["La", "6h", 0.8335, 0.667, 0.25], ["Rh", "2a", 0, 0, 0]], "relaxed_in": "r²SCAN", "starting_structure": "a calculated one from the Alexandria database"}, "values": {"sites": {"Sr": {"Vzz_1e21_V_per_m2": 0.34, "asymmetry": 0.0, "isotope": "87Sr", "quadrupole_coupling_size_MHz": 2.5, "highest_NQR_line_MHz": 0.417}, "La": {"Vzz_1e21_V_per_m2": -6.83, "asymmetry": 0.05, "Vzz_axis": "at right angles to c", "isotope": "139La", "quadrupole_coupling_size_MHz": 34.0, "highest_NQR_line_MHz": 7.28}, "Rh": {"Vzz_1e21_V_per_m2": -5.47, "asymmetry": 0.0}}}, "ground_state": {"method": "r²SCAN", "program": "dft", "energy_above_hull_meV_per_atom": 81, "magnetic_order": "ferromagnetic", "kind_of_order_is_decided_in_this_method": false}, "notes_on_the_results": {"notes": ["Among the atoms of La, Vzz lies along 3 different directions.", "At Sr and Rh, a coarser mesh of k-points may change the gradient by up to a quarter, or by 0.04 × 10²¹ V/m² where it is small.", "The remaining notes are on the crystal's structure and ground state.", "The magnetic order is undecided, since a rougher run with opposed spins, which are slight within the atomic spheres, ended near or below parallel spins and wasn't followed up. DFT often gives a metal weak moments that the real one lacks, so this one's may not be real."]}, "run_times": {"this_property": ["r²SCAN single point with electric field gradients, 2 runs (10 atoms, spin-polarised): 37 s (640 k-points) and 90 s (1,300 k-points) on 16 vCPUs."]}}